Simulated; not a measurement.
{"formula": "Ge5Te4Se", "space_group": "I4/mmm", "property": "surface energy and work function", "of": {"face": "(1 0 7)", "termination": "half a plane of Ge, with Te at 0.32 Å and Ge at 0.50 Å beneath it as cut"}, "method": {"name": "r²SCAN+rVV10 on a slab", "program": "dft", "known_error": "In our r²SCAN tests, work functions were 0.2 eV too low on average and up to 0.7 (37 faces of 16 crystals), and five elements' mean surface energies within 21% of measurement; compounds' are untested."}, "notes": ["The surface stress is rough: in our test on one face of a metal, it went from 0.8 to 1.9 N/m with the mesh and the thickness.", "The cut leaves half of one plane on each side, and a face that ends in a whole plane can have very different values.", "The cut breaks 15.1 Ge–Te (2.92 to 2.99 Å) and 4.7 Ge–Se (2.80 to 2.94 Å) bonds per nm², for the two new faces together.", "The slab is bare and stoichiometric. A learned potential (PET-OMat) chose its cut and starting positions, from which r²SCAN+rVV10 relaxed it, with its middle held. A reconstruction may have been missed, and no other thickness was tried.", "The values leave out spin–orbit coupling."], "caution": "Some of these results are doubtful; see the notes after them.", "values": {"surface_energy_J_per_m2": null, "work_function_eV": 4.45, "tensile_surface_stress_averaged_over_directions_N_per_m": 0.6, "outer_atoms_move_out_from_slab_middle_A": {"Ge": -0.4}}, "structure": {"cell": {"a": 4.158, "c": 29.33}, "sites": [["Ge", "2a", 0, 0, 0], ["Ge", "4e", 0, 0, 0.2013], ["Ge", "4e", 0, 0, 0.4046], ["Te", "4e", 0, 0, 0.0994], ["Te", "4e", 0, 0, 0.3012], ["Se", "2b", 0, 0, 0.5]], "relaxed_in": "r²SCAN+rVV10", "starting_structure": "a calculated one from the Materials Project", "slab": {"atoms": 80, "thickness_A": 11.8, "surface_cell": {"a": 8.32, "b": 20.77, "gamma": 95.7}}}, "ground_state": {"method": "r²SCAN+rVV10", "program": "dft", "energy_above_hull_meV_per_atom": 70, "magnetic_order": "none"}, "notes_on_the_results": {"notes": ["Relaxed in a learned potential, the crystal would itself distort in this face's cell. That may have lowered the surface energy by up to 0.05 J/m², so it isn't given as a value. The slab's free planes may have distorted too, so its other values are less sure.", "The slab has a gap of 0.17 eV, at whose middle the Fermi level is taken.", "Another cut of this face gives 0.45 J/m², as the mean of its two sides.", "Another cut of this face, which the learned potential puts about as low or lower, wasn't calculated to the end or failed a check.", "The remaining notes are on the crystal's structure and ground state.", "In r²SCAN+rVV10, a gap as narrow as this crystal's is often half the real one, or less."]}, "run_times": {"this_property": ["The learned potential PET-OMat, first guess at the structure, which DFT may not use (10 atoms): 10 s on 4 vCPUs (AMD EPYC).", "The learned potential PET-OMat, screening and relaxations of candidate slabs, 4 runs (at most 128 atoms): from 40 s (1 face) to 5.2 min (14 faces) on 16 vCPUs (AMD EPYC), summing to 9.7 min.", "r²SCAN+rVV10 relaxation in a fixed cell, 7 runs (cell with vacuum): from 93 s (50 atoms, 14 k-points, 6 steps) to 6.9 min (100 atoms, 8 k-points, 5 steps) on 16 vCPUs, summing to 21 min.", "r²SCAN+rVV10 single point, 12 runs: from 36 s (10 atoms, 1,250 k-points) to 7.1 min (100 atoms, 15 k-points, cell with vacuum) on 16 vCPUs (AMD EPYC), summing to 29 min.", "r²SCAN+rVV10 single point with band energies, 6 runs (cell with vacuum): from 2.2 min (40 atoms, 39 k-points, bands at 14 k-points) to 9.5 min (100 atoms, 15 k-points, bands at 10 k-points) on 16 vCPUs (AMD EPYC), summing to 27 min.", "Together these used 23 vCPU-hours.", "These runs were for 7 cuts of its faces together."]}}